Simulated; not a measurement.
{"formula": "SrZnTi2O6", "space_group": "C2/c", "property": "infrared spectrum", "method": {"name": "r²SCAN, from the harmonic vibrations at Γ and the Born charges", "program": "dft", "known_error": "In our tests of r²SCAN on 200 measured infrared and Raman lines of 41 crystals, half of the frequencies were within 1.6% and nine in ten within 7%, soft ones worst, but no intensity was compared with a measurement."}, "notes": ["By symmetry, the optical modes are 14Ag + 16Bg, seen in Raman spectra alone; and 13Au + 14Bu, seen in infrared spectra alone.", "Only a few kinds of bond are examined in naming a mode's motion, so it may also stretch others.", "The lines are at their harmonic, transverse frequencies. Stability away from Γ wasn't calculated. Intensities are areas, averaged over directions and for a mole of the formula as it's written. A relative one has the largest as 100, and is null where symmetry forbids the line. Brackets give the direction of the field that is absorbed. Only the main shares of the kinetic energy are given.", "The remaining notes are on the crystal's structure and ground state.", "In a wide-gap oxide of Ti, V, Nb, Ta, Mo or W, the gap in r²SCAN is typically 0 to 15% below the measured edge of absorption, by our tests."], "caution": "Some of these results are doubtful; see the notes after them.", "structure": {"cell": {"a": 9.247, "b": 11.028, "c": 6.262, "beta": 114.74}, "sites": [["Sr", "4e", 0, 0.1061, 0.25], ["Zn", "4e", 0, 0.7973, 0.25], ["Ti", "8f", 0.146, 0.4212, 0.1734], ["O", "8f", 0.0958, 0.2713, 0.06], ["O", "8f", 0.1181, 0.4558, 0.4535], ["O", "8f", 0.1379, 0.0808, 0.6889]], "relaxed_in": "r²SCAN", "starting_structure": "a calculated one from the Alexandria database"}, "values": {"infrared_active_lines": 27, "strongest_line_cm-1": 571, "its_intensity_km_per_mol": 2562, "total_intensity_km_per_mol": 10013, "highest_polar_longitudinal_frequency_cm-1": 889, "lines": [{"frequency_cm-1": 21, "symmetry": "Bg", "relative_intensity": null, "raman_active": true, "kinetic_energy": "Sr 75%, O 19%"}, {"frequency_cm-1": 72, "symmetry": "Bu (⊥ b)", "relative_intensity": 3, "raman_active": false, "kinetic_energy": "Sr 62%, Zn 20%, O 16%"}, {"frequency_cm-1": 99, "symmetry": "Bg", "relative_intensity": null, "raman_active": true, "kinetic_energy": "Zn 72%"}, {"frequency_cm-1": 101, "symmetry": "Bu (⊥ b)", "relative_intensity": 0, "raman_active": false, "kinetic_energy": "O 60%, Ti 23%"}, {"frequency_cm-1": 113, "symmetry": "Ag", "relative_intensity": null, "raman_active": true, "kinetic_energy": "Zn 50%, Sr 34%"}, {"frequency_cm-1": 114, "symmetry": "Bg", "relative_intensity": null, "raman_active": true, "kinetic_energy": "Sr 45%, Zn 29%, O 23%"}, {"frequency_cm-1": 126, "symmetry": "Au (∥ b)", "relative_intensity": 1, "raman_active": false, "kinetic_energy": "O 45%, Sr 33%, Ti 22%"}, {"frequency_cm-1": 134, "symmetry": "Ag", "relative_intensity": null, "raman_active": true, "kinetic_energy": "Sr 42%, Zn 24%, Ti 24%"}, {"frequency_cm-1": 143, "symmetry": "Bg", "relative_intensity": null, "raman_active": true, "kinetic_energy": "O 41%, Ti 34%, Zn 23%"}, {"frequency_cm-1": 149, "symmetry": "Au (∥ b)", "relative_intensity": 0, "raman_active": false, "kinetic_energy": "Zn 54%, O 24%, Sr 19%"}, {"frequency_cm-1": 160, "symmetry": "Bu (⊥ b)", "relative_intensity": 13, "raman_active": false, "kinetic_energy": "Zn 39%, O 32%, Sr 16%"}, {"frequency_cm-1": 178, "symmetry": "Bu (⊥ b)", "relative_intensity": 8, "raman_active": false, "kinetic_energy": "Sr 40%, O 30%, Zn 15%"}, {"frequency_cm-1": 185, "symmetry": "Bu (⊥ b)", "relative_intensity": 0, "raman_active": false, "kinetic_energy": "Zn 44%, Ti 25%, O 24%"}, {"frequency_cm-1": 194, "symmetry": "Bg", "relative_intensity": null, "raman_active": true, "kinetic_energy": "O 40%, Sr 38%"}, {"frequency_cm-1": 211, "symmetry": "Bg", "relative_intensity": null, "raman_active": true, "kinetic_energy": "O 62%, Ti 25%"}, {"frequency_cm-1": 216, "symmetry": "Ag", "relative_intensity": null, "raman_active": true, "kinetic_energy": "Ti 71%, O 27%"}, {"frequency_cm-1": 220, "symmetry": "Au (∥ b)", "relative_intensity": 10, "raman_active": false, "kinetic_energy": "O 44%, Ti 29%, Sr 18%"}, {"frequency_cm-1": 223, "symmetry": "Bg", "relative_intensity": null, "raman_active": true, "kinetic_energy": "O 66%, Ti 18%"}, {"frequency_cm-1": 225, "symmetry": "Ag", "relative_intensity": null, "raman_active": true, "kinetic_energy": "O 72%, Sr 15%"}, {"frequency_cm-1": 245, "symmetry": "Ag", "relative_intensity": null, "raman_active": true, "kinetic_energy": "O 52%, Ti 31%"}, {"frequency_cm-1": 262, "symmetry": "Bg", "relative_intensity": null, "raman_active": true, "kinetic_energy": "O 57%, Ti 30%"}, {"frequency_cm-1": 262, "symmetry": "Ag", "relative_intensity": null, "raman_active": true, "kinetic_energy": "O 62%, Ti 33%"}, {"frequency_cm-1": 263, "symmetry": "Au (∥ b)", "relative_intensity": 0, "raman_active": false, "kinetic_energy": "O 52%, Ti 44%"}, {"frequency_cm-1": 268, "symmetry": "Bu (⊥ b)", "relative_intensity": 0, "raman_active": false, "kinetic_energy": "O 85%"}, {"frequency_cm-1": 276, "symmetry": "Au (∥ b)", "relative_intensity": 0, "raman_active": false, "kinetic_energy": "O 87%"}, {"frequency_cm-1": 308, "symmetry": "Bg", "relative_intensity": null, "raman_active": true, "kinetic_energy": "O 54%, Ti 30%, Zn 16%"}, {"frequency_cm-1": 308, "symmetry": "Bu (⊥ b)", "relative_intensity": 9, "raman_active": false, "kinetic_energy": "O 75%, Ti 19%"}, {"frequency_cm-1": 310, "symmetry": "Bu (⊥ b)", "relative_intensity": 7, "raman_active": false, "kinetic_energy": "O 82%"}, {"frequency_cm-1": 328, "symmetry": "Ag", "relative_intensity": null, "raman_active": true, "kinetic_energy": "O 92%"}, {"frequency_cm-1": 348, "symmetry": "Ag", "relative_intensity": null, "raman_active": true, "kinetic_energy": "O 86%"}, {"frequency_cm-1": 350, "symmetry": "Au (∥ b)", "relative_intensity": 6, "raman_active": false, "kinetic_energy": "O 75%, Ti 16%"}, {"frequency_cm-1": 366, "symmetry": "Bg", "relative_intensity": null, "raman_active": true, "kinetic_energy": "O 83%"}, {"frequency_cm-1": 379, "symmetry": "Bu (⊥ b)", "relative_intensity": 8, "raman_active": false, "kinetic_energy": "O 81%"}, {"frequency_cm-1": 387, "symmetry": "Au (∥ b)", "relative_intensity": 0, "raman_active": false, "kinetic_energy": "O 97%"}, {"frequency_cm-1": 394, "symmetry": "Bg", "relative_intensity": null, "raman_active": true, "kinetic_energy": "O 92%"}, {"frequency_cm-1": 402, "symmetry": "Au (∥ b)", "relative_intensity": 11, "raman_active": false, "kinetic_energy": "O 66%, Ti 34%"}, {"frequency_cm-1": 418, "symmetry": "Bu (⊥ b)", "relative_intensity": 11, "raman_active": false, "kinetic_energy": "O 77%, Ti 16%"}, {"frequency_cm-1": 423, "symmetry": "Ag", "relative_intensity": null, "raman_active": true, "kinetic_energy": "O 86%"}, {"frequency_cm-1": 427, "symmetry": "Ag", "relative_intensity": null, "raman_active": true, "kinetic_energy": "O 71%, Ti 26%"}, {"frequency_cm-1": 430, "symmetry": "Au (∥ b)", "relative_intensity": 0, "raman_active": false, "kinetic_energy": "O 94%"}, {"frequency_cm-1": 435, "symmetry": "Bg", "relative_intensity": null, "raman_active": true, "kinetic_energy": "O 64%, Ti 21%"}, {"frequency_cm-1": 438, "symmetry": "Bu (⊥ b)", "relative_intensity": 16, "raman_active": false, "kinetic_energy": "O 46%, Ti 41%"}, {"frequency_cm-1": 485, "symmetry": "Ag", "relative_intensity": null, "raman_active": true, "kinetic_energy": "O 85%"}, {"frequency_cm-1": 500, "symmetry": "Au (∥ b)", "relative_intensity": 1, "raman_active": false, "kinetic_energy": "Ti 65%, O 35%"}, {"frequency_cm-1": 507, "symmetry": "Bg", "relative_intensity": null, "raman_active": true, "kinetic_energy": "Ti 58%, O 41%", "motion": "stretches Ti–O"}, {"frequency_cm-1": 571, "symmetry": "Bu (⊥ b)", "relative_intensity": 100, "raman_active": false, "kinetic_energy": "O 76%, Ti 24%", "motion": "stretches Ti–O"}, {"frequency_cm-1": 634, "symmetry": "Bu (⊥ b)", "relative_intensity": 89, "raman_active": false, "kinetic_energy": "O 75%, Ti 25%", "motion": "stretches Ti–O"}, {"frequency_cm-1": 634, "symmetry": "Bg", "relative_intensity": null, "raman_active": true, "kinetic_energy": "O 71%, Ti 29%", "motion": "stretches Ti–O"}, {"frequency_cm-1": 646, "symmetry": "Ag", "relative_intensity": null, "raman_active": true, "kinetic_energy": "O 88%", "motion": "stretches Ti–O"}, {"frequency_cm-1": 647, "symmetry": "Au (∥ b)", "relative_intensity": 51, "raman_active": false, "kinetic_energy": "O 78%, Ti 22%", "motion": "stretches Ti–O"}, {"frequency_cm-1": 685, "symmetry": "Ag", "relative_intensity": null, "raman_active": true, "kinetic_energy": "O 73%, Ti 27%", "motion": "stretches Ti–O"}, {"frequency_cm-1": 726, "symmetry": "Bg", "relative_intensity": null, "raman_active": true, "kinetic_energy": "O 75%, Ti 25%", "motion": "stretches Ti–O"}, {"frequency_cm-1": 795, "symmetry": "Bu (⊥ b)", "relative_intensity": 9, "raman_active": false, "kinetic_energy": "O 85%", "motion": "stretches Ti–O"}, {"frequency_cm-1": 798, "symmetry": "Au (∥ b)", "relative_intensity": 33, "raman_active": false, "kinetic_energy": "O 77%, Ti 23%", "motion": "stretches Ti–O"}, {"frequency_cm-1": 812, "symmetry": "Bg", "relative_intensity": null, "raman_active": true, "kinetic_energy": "O 99%", "motion": "stretches Ti–O"}, {"frequency_cm-1": 822, "symmetry": "Au (∥ b)", "relative_intensity": 1, "raman_active": false, "kinetic_energy": "O 98%", "motion": "stretches Ti–O"}, {"frequency_cm-1": 854, "symmetry": "Ag", "relative_intensity": null, "raman_active": true, "kinetic_energy": "O 83%, Ti 17%", "motion": "stretches Ti–O"}]}, "ground_state": {"method": "r²SCAN", "program": "dft", "energy_above_hull_meV_per_atom": 69, "magnetic_order": "none"}, "notes_on_the_results": {"notes": ["The second strongest line, at 634 cm⁻¹, is 89% as strong as the strongest, so a small error could make them change places.", "The Born charges, as means over directions and each element's atoms, are 2.68 for Sr, 2.26 for Zn, 4.24 for Ti and −2.24 for O. A line's dipole needn't follow from the mean Born charges, since their principal values run from −4.46 to −0.81 for O."]}, "run_times": {"this_property": ["r²SCAN DFPT Γ-point phonons, permittivity and Born charges with their ground state (20 atoms, 36 k-points, further k-points of its own for the field's response): 65 s on 16 vCPUs (Intel Xeon)."]}}